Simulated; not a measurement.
{"formula": "Ag4AuBr5", "space_group": "R3m", "property": "refractive index and optical absorption", "method": {"name": "r²SCAN+rVV10 by independent particles, moved to HSE06's gap, without excitons, local fields, phonons or spin–orbit coupling", "program": "dft", "known_error": "In our tests on 54 crystals with direct gaps over 1.2 eV, it missed the refractive index measured below the gap by 3% on average, while Abbe numbers were about a quarter too high, and absorption near the edge was often only half the measured."}, "notes": ["The onsets share the error of HSE06's gap. In our tests on 80 compounds of Cu or Ag, HSE06 missed the measured gap by 0.35 eV on average, and was usually too narrow.", "The remaining notes are on the crystal's structure and ground state.", "The ground state's two gaps alone don't show whether spin–orbit coupling has inverted the bands.", "r²SCAN+rVV10 puts Cu's and Ag's filled d levels too high, so such a compound's gap is typically 1 to 2 eV too narrow, and can close.", "With spin–orbit coupling a gap in r²SCAN+rVV10 is usually too narrow, unless the bands are inverted, so it needn't be nearer the real one than the gap without."], "caution": "Some of these results are doubtful; see the notes after them.", "values": {"refractive_index_at_long_wavelengths": 2.25, "electronic_permittivity": 5.06, "refractive_index_at_589_nm": 2.05, "refractive_index_at_589_nm_by_polarisation": {"across c": 2.02, "along c": 2.1}, "birefringence_at_long_wavelengths": 0.356, "birefringence_at_589_nm": 0.081, "abbe_number": null, "onset_of_direct_absorption_at_1_per_μm_eV": 1.17, "onset_above_band_gap_eV": 0.0, "onset_of_direct_absorption_at_10_per_μm_eV": 3.41, "direct_absorption_at_589_nm_per_μm": 5.2, "efficiency_of_an_ideal_solar_cell_0.5_μm_thick_by_direct_absorption_percent": 33.2}, "structure": {"cell": {"a": 4.483, "c": 49.907}, "sites": [["Ag", "3a", 0, 0, 0], ["Ag", "3a", 0, 0, 0.1984], ["Ag", "3a", 0, 0, 0.4003], ["Ag", "3a", 0, 0, 0.5991], ["Au", "3a", 0, 0, 0.7938], ["Br", "3a", 0, 0, 0.0553], ["Br", "3a", 0, 0, 0.2536], ["Br", "3a", 0, 0, 0.4559], ["Br", "3a", 0, 0, 0.6544], ["Br", "3a", 0, 0, 0.8524]], "relaxed_in": "r²SCAN+rVV10", "starting_structure": "a calculated one from the Alexandria database"}, "ground_state": {"method": "r²SCAN+rVV10", "program": "dft", "energy_above_hull_meV_per_atom": 136, "magnetic_order": "none"}, "notes_on_the_results": {"notes": ["Every transition is moved up by 0.87 eV, which makes the least direct gap 1.17 eV, as in HSE06. That is also its band gap.", "The transition across r²SCAN+rVV10's least direct gap, at Γ, is allowed: its Kane energy 2|p|²/m is 2.43 eV, as a mean over polarisations (3.7 across c and 0.00 along c). That is summed over the 2 transitions within about 0.03 eV of the lowest.", "Some polarisation reaches 1 per μm at 1.17 eV, and at 1.83 eV all of them do, a spread of 0.66 eV. By axis, it is first reached at 1.17 eV across c and 1.83 eV along c.", "Up to 8 eV, the mean ε₂, smoothed by 0.1 eV, has a peak of 2.8 at 1.4 eV.", "Light of 589 nm lies above the direct gap, so the index there is the real part of a complex one, which we haven't tested and which can change fast with the wavelength. The mean index rises by 0.0868 from 656 to 486 nm, for an Abbe number of 12.1, which doesn't count, since the crystal absorbs at or near those wavelengths.", "Sunlight (AM1.5G) offers 41.7 mA/cm² above the band gap of 1.17 eV, of which a film 500 nm thick on a mirror, with no reflection at its front, absorbs 41.4. With only the radiative loss of a perfect absorber with that gap, a film's efficiency would be 33.2%. That is as uncertain as the absorption near the edge.", "The shift exceeds the gap that it corrects, so the strength of the absorption near the edge is uncertain. If p, d or f levels of Au form a band edge, spin–orbit coupling mixes them, which can shrink the spread between polarisations.", "Spin–orbit coupling, which is left out, narrows the least direct gap by 0.24 eV, and may move the onsets by as much. The absorption at 589 nm could then be much stronger."]}, "run_times": {"this_property": ["HSE06 single point with band energies (10 atoms, 64 k-points, bands at 1 k-point): 35 s on 16 vCPUs (Intel Xeon).", "r²SCAN+rVV10 single point with independent-particle optics (10 atoms, 128 k-points, 117 bands, k·p interpolation between the k-points): 93 s on 4 vCPUs (Intel Xeon).", "r²SCAN+rVV10 single point with independent-particle optics (10 atoms, 128 k-points, 1 k-point for the optics, 14 empty bands): 75 s on 4 vCPUs (Intel Xeon).", "Together these used 21 vCPU-minutes."]}}